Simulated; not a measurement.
{"formula": "C13H18N2O3Sn", "space_group": "P-1", "property": "relaxed structure and formation energy", "method": {"name": "r²SCAN+rVV10", "program": "dft", "known_error": "On molecular and organic crystals with hydrogen in our tests, none with a Hubbard U, it put 14 formation energies 0.1 eV per atom below their measured enthalpies, and made volumes 5% too small, on average. Its competing phases and elements may have used any of our builds. Put on one zero, their energies agreed within 0.13 meV per atom in nine of ten, but about one magnetic run in fifty ended in another state."}, "notes": ["The values with spin–orbit coupling rest on a further run, with no atom moved. All the others leave it out.", "The hull is built from a list of measured and predicted phases of these elements, in the same method. Most of those were relaxed by a learned potential and then loosely by DFT, which in a few left the potential's cell as it was.", "The formation energy leaves out zero-point energy, which matters with so much hydrogen.", "The cohesive energy is relative to free atoms, and not to free molecules.", "An organic compound can lie far above the hull and still keep, since its bonds change only over high barriers.", "The groups are judged by their atoms' distances, and leave out bonds to metals.", "A label such as N1 counts that element's sites, in the structure's order.", "Our list of phases has no other structure of this formula, so none was compared.", "In a crystal of molecules, the gap in r²SCAN+rVV10 was typically 35 to 45% narrower than by G₀W₀ in our tests."], "structure": {"cell": {"a": 8.155, "b": 9.479, "c": 10.121, "alpha": 63.44, "beta": 69.72, "gamma": 76.83}, "sites": [["N", "2i", 0.1366, 0.1833, 0.502], ["N", "2i", 0.2179, 0.2203, 0.3468], ["H", "2i", 0.0205, 0.4497, 0.1246], ["H", "2i", 0.0596, 0.5394, 0.6943], ["H", "2i", 0.1066, 0.3792, 0.8573], ["H", "2i", 0.0598, 0.9755, 0.2061], ["H", "2i", 0.0781, 0.0531, 0.3722], ["H", "2i", 0.1167, 0.2545, 0.669], ["H", "2i", 0.1366, 0.6764, 0.2136], ["H", "2i", 0.1627, 0.9526, 0.9537], ["H", "2i", 0.2111, 0.677, 0.029], ["H", "2i", 0.2215, 0.8606, 0.6408], ["H", "2i", 0.257, 0.6457, 0.4385], ["H", "2i", 0.2788, 0.5991, 0.8581], ["H", "2i", 0.3265, 0.8412, 0.3457], ["H", "2i", 0.3664, 0.5828, 0.6802], ["H", "2i", 0.3574, 0.8823, 0.7317], ["H", "2i", 0.4055, 0.1054, 0.7493], ["H", "2i", 0.4491, 0.8678, 0.5526], ["H", "2i", 0.4698, 0.6753, 0.4296], ["Sn", "2i", 0.3715, 0.4353, 0.2166], ["C", "2i", -0.0049, 0.5291, 0.1827], ["C", "2i", 0.1725, 0.28, 0.5465], ["C", "2i", 0.1593, 0.6027, 0.1504], ["C", "2i", 0.1625, 0.0449, 0.1119], ["C", "2i", 0.1736, 0.1393, 0.2918], ["C", "2i", 0.2203, 0.0313, 0.9733], ["C", "2i", 0.2373, 0.1474, 0.1382], ["C", "2i", 0.3576, 0.1183, 0.8576], ["C", "2i", 0.3497, 0.8226, 0.6635], ["C", "2i", 0.3711, 0.2427, 0.0197], ["C", "2i", 0.3681, 0.7164, 0.3698], ["C", "2i", 0.3755, 0.6438, 0.7464], ["C", "2i", 0.4317, 0.2207, 0.8798], ["O", "2i", 0.2656, 0.3982, 0.4629], ["O", "2i", 0.4421, 0.3454, 0.0334], ["O", "2i", 0.4331, 0.6933, 0.2295]], "relaxed_in": "r²SCAN+rVV10", "before_relaxation": {"source": "a measured one from the Crystallography Open Database", "space_group": "P-1", "cell": {"a": 8.248, "b": 9.861, "c": 10.45, "alpha": 63.52, "beta": 68.97, "gamma": 77.8}, "sites": [["N", "2i", 0.125, 0.1753, 0.4974], ["N", "2i", 0.209, 0.2155, 0.3421], ["H", "2i", 0.0245, 0.4724, 0.1233], ["H", "2i", 0.0456, 0.535, 0.7132], ["H", "2i", 0.081, 0.3871, 0.8468], ["H", "2i", 0.0856, 0.9775, 0.1905], ["H", "2i", 0.0905, 0.061, 0.3573], ["H", "2i", 0.1143, 0.2483, 0.6416], ["H", "2i", 0.142, 0.6491, 0.2176], ["H", "2i", 0.1834, 0.9646, 0.9608], ["H", "2i", 0.212, 0.6564, 0.0543], ["H", "2i", 0.2455, 0.8544, 0.6668], ["H", "2i", 0.2961, 0.6197, 0.4374], ["H", "2i", 0.2971, 0.6188, 0.846], ["H", "2i", 0.3298, 0.793, 0.3493], ["H", "2i", 0.3699, 0.6149, 0.6869], ["H", "2i", 0.3726, 0.8692, 0.7405], ["H", "2i", 0.3976, 0.121, 0.768], ["H", "2i", 0.4453, 0.8653, 0.5813], ["H", "2i", 0.4741, 0.6764, 0.4103], ["Sn", "2i", 0.3654, 0.4193, 0.2191], ["C", "2i", 0.0014, 0.5295, 0.1828], ["C", "2i", 0.1622, 0.2673, 0.5403], ["C", "2i", 0.1677, 0.5893, 0.1592], ["C", "2i", 0.1702, 0.0413, 0.1128], ["C", "2i", 0.17, 0.1344, 0.2898], ["C", "2i", 0.2286, 0.033, 0.9762], ["C", "2i", 0.2366, 0.1455, 0.1376], ["C", "2i", 0.356, 0.1278, 0.8604], ["C", "2i", 0.36, 0.8268, 0.6781], ["C", "2i", 0.3618, 0.2466, 0.0203], ["C", "2i", 0.3823, 0.692, 0.3682], ["C", "2i", 0.3856, 0.6569, 0.7494], ["C", "2i", 0.4216, 0.2318, 0.881], ["O", "2i", 0.2573, 0.3809, 0.4589], ["O", "2i", 0.4269, 0.3502, 0.034], ["O", "2i", 0.4521, 0.6724, 0.2303]]}}, "values": {"formation_energy_eV_per_atom": -0.193, "energy_above_hull_meV_per_atom": 219, "cohesive_energy_eV_per_atom": 4.62, "band_gap_eV": 2.3, "gap_is_direct": true, "least_direct_gap_eV": 2.3, "density_g_per_cm3": 1.87, "volume_Å3_per_atom": 8.84, "magnetic_order": "none", "formation_energy_with_spin_orbit_eV_per_atom": -0.193, "band_gap_with_spin_orbit_eV": 2.3, "least_direct_gap_with_spin_orbit_eV": 2.3, "covalent_groups_of_non_metals_per_formula_unit": {"C9H8N2O3": 1, "C2H5": 2}, "dimensions_of_bonding": 0, "is_polar": false, "nearest_neighbours_Å": {"H–C": 1.08, "C–O": 1.28, "N–C": 1.3, "C–C": 1.37, "Sn–C": 2.13}, "neighbours": {"N1": "1 C at 1.31 Å and 1 N at 1.39 Å (C–N–N 111°)", "N2": "1 C at 1.30 Å, 1 N at 1.39 Å (C–N–N 114°) and 1 Sn at 2.25 Å", "H1, H2, H3, H4, H5, H6, H7, H8, H9, H10, H11, H12, H13, H14, H15, H16, H17 and H18": "1 C at 1.08 to 1.09 Å", "Sn": "2 C at 2.13 and 2.14 Å, 4 O (2 at 2.22 and 2 at 2.67 Å) and 1 N at 2.25 Å", "C1 and C9": "3 H at 1.09 Å and 1 C at 1.52 Å", "C2": "1 H at 1.09 Å, 1 O at 1.28 Å and 1 N at 1.31 Å (O–C–N 127°)", "C3 and C12": "2 H at 1.09 Å (107° apart), 1 C at 1.52 Å and 1 Sn at 2.13 to 2.14 Å (C–C–Sn 113 to 114°)", "C4, C6 and C8": "1 H at 1.08 to 1.09 Å and 2 C at 1.37 to 1.41 Å (C–C–C 119 to 121°)", "C5": "1 H at 1.09 Å, 1 N at 1.30 Å and 1 C at 1.43 Å (N–C–C 128°)", "C7": "3 C (1 at 1.41, 1 at 1.42 and 1 at 1.43 Å)", "C10 and C13": "1 O at 1.32 to 1.36 Å and 2 C at 1.38 to 1.42 Å", "C11": "3 H (1 at 1.08 and 2 at 1.09 Å) and 1 O at 1.43 Å", "O1": "1 C at 1.28 Å and 1 Sn at 2.22 Å (C–O–Sn 114°)", "O2": "1 C at 1.32 Å and 2 Sn at 2.22 and 2.67 Å", "O3": "2 C at 1.36 and 1.43 Å (116° apart) and 1 Sn at 2.67 Å"}, "shortest_distances_of_other_pairs_Å": {"Sn–Sn": 3.89}, "lowest_mixture_of_other_formulas": [{"formula": "CH4", "space_group": "I-43m", "share_of_atoms": 0.338, "formation_energy_eV_per_atom": -0.258, "structure_is_from": "the Materials Project"}, {"formula": "C", "share_of_atoms": 0.284}, {"formula": "NH3·H2O", "space_group": "Pbca", "share_of_atoms": 0.189, "formation_energy_eV_per_atom": -0.675}, {"formula": "NH3", "space_group": "P2_13", "share_of_atoms": 0.108, "formation_energy_eV_per_atom": -0.365, "structure_is_from": "the Materials Project"}, {"formula": "SnO2", "space_group": "P4_2/mnm", "share_of_atoms": 0.081, "formation_energy_eV_per_atom": -1.953, "structure_is_from": "the Materials Project"}], "energy_above_that_mixture_meV_per_atom": 219}, "measured": ["Measured at an unlisted temperature: a = 8.248 Å, b = 9.861 Å, c = 10.450 Å, α = 63.52°, β = 68.97° and γ = 77.80° (Shuja et al., Acta Crystallographica E, 2008; COD 2218731). The relaxed volume is 7.7% smaller. In the measured cell, the relaxed fractional coordinates put every atom but H within 0.25 Å of its measured place, and every H within 0.46 Å. A measured place of H is often rough, above all where it was found with X-rays, which hardly see H and put it too near the atom that it is bonded to."], "notes_on_the_results": {"notes": ["DFT reaches this structure both by itself and after a learned potential has taken the relaxation's first steps. No distortion of lower symmetry was looked for, except any that an order of spins or orbitals brings, so the crystal may be unstable against one.", "Its volume ends 8% smaller than in the measured structure from which it began. The calculation leaves out thermal and zero-point expansion.", "Through its 1 N and 4 O, Sn shares an edge with 1 Sn. That count leaves out C.", "The strongest bonds, judged by their lengths, form separate SnC₁₃O₃N₂H₁₈ groups, and the shortest contact between those is H–H at 2.03 Å. Between atoms other than H it is Sn–O at 2.67 Å.", "The formation energy is relative to N₂ molecules, H₂ molecules, grey Sn, graphite and O₂ molecules.", "No moments survive from a start with parallel spins.", "The band gap is direct, at a point near k = (0.31, −0.14, 0.49). The conduction bands are as low at the zone-boundary point k = (0, 0.5, 0.5), to within 0.01 eV. Here k is in the reciprocal axes of the conventional cell."]}, "run_times": {"relaxation_and_ground_state": ["The learned potential PET-MAD, first guess at the structure, which DFT may not use (74 atoms): 50 s on 4 vCPUs (AMD EPYC).", "r²SCAN+rVV10 single point, 3 runs (74 atoms): from 10 s (12 k-points) to 40 s (18 k-points, spin-polarised) on 16 vCPUs (Intel Xeon), summing to 77 s.", "r²SCAN+rVV10 relaxation, 5 runs (74 atoms): from 23 s (18 k-points, 2 steps) to 66 s (18 k-points, 15 steps) on 16 vCPUs (Intel Xeon), summing to 3.7 min.", "r²SCAN+rVV10 single point with band energies, 3 runs (74 atoms, 18 k-points): from 35 s (bands at 23 k-points) to 38 s (bands at 69 k-points) on 16 vCPUs (Intel Xeon), summing to 1.8 min.", "r²SCAN+rVV10+SOC single point with band energies (74 atoms, 12 k-points, bands at 14 k-points): 38 s on 16 vCPUs (Intel Xeon).", "Together these used 2.0 vCPU-hours."]}}